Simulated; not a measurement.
{"formula": "LaRhAsN", "space_group": "P4/nmm", "property": "relaxed structure and formation energy", "method": {"name": "r²SCAN", "program": "dft", "known_error": "On compounds other than oxides and halides in our tests, it missed measured formation enthalpies by 0.06 eV per atom and volumes by 1.6% on average. Its competing phases and elements may have used any of our builds. Put on one zero, their energies agreed within 0.13 meV per atom in nine of ten, but about one magnetic run in fifty ended in another state."}, "notes": ["A learned potential took the relaxation's first steps, and DFT finished it. No distortion of lower symmetry was looked for, except any that an order of spins or orbitals brings, so the crystal may be unstable against one.", "The hull is built from a list of measured and predicted phases of these elements, in the same method. Most of those were relaxed by a learned potential and then loosely by DFT, which in a few left the potential's cell as it was.", "In our tests the cohesive energies of 22 transition metals missed by 0.4 eV per atom on average, and a compound carries its elements' errors in proportion.", "The states at the Fermi level are averaged over about 0.1 eV.", "The formation energy is relative to double hcp La, fcc Rh, black As (not its usual form) and N₂ molecules.", "Our list of phases has no other structure of this formula, so none was compared."], "caution": "Some of these results are doubtful; see the notes after them.", "structure": {"origin_choice": 2, "cell": {"a": 3.984, "c": 8.604}, "sites": [["La", "2c", 0.25, 0.25, 0.3441], ["Rh", "2a", 0.75, 0.25, 0], ["As", "2c", 0.25, 0.25, 0.8389], ["N", "2c", 0.25, 0.25, 0.6211]], "relaxed_in": "r²SCAN", "before_relaxation": {"source": "a calculated one from the Alexandria database", "space_group": "P4/nmm", "origin_choice": 2, "cell": {"a": 4.013, "c": 8.656}, "sites": [["La", "2c", 0.25, 0.25, 0.3457], ["Rh", "2a", 0.75, 0.25, 0], ["As", "2c", 0.25, 0.25, 0.838], ["N", "2c", 0.25, 0.25, 0.6188]]}}, "values": {"formation_energy_eV_per_atom": -1.08, "energy_above_hull_meV_per_atom": 0, "cohesive_energy_eV_per_atom": 5.34, "band_gap_eV": 0.0, "states_at_fermi_level_per_eV_per_atom": 0.37, "unenhanced_sommerfeld_coefficient_mJ_per_K2_per_mol_of_atoms": 0.87, "density_g_per_cm3": 8.04, "volume_Å3_per_atom": 17.07, "magnetic_order": "ferromagnetic", "kind_of_order_is_decided_in_this_method": false, "net_moment_μB_per_formula_unit": 0.08, "dimensions_of_bonding": 3, "is_polar": false, "nearest_neighbours_Å": {"As–N": 1.87, "La–N": 2.38, "Rh–As": 2.43}, "neighbours": {"La": "5 N (1 at 2.38 and 4 at 2.83 Å), 4 As at 3.23 Å, 4 Rh at 3.57 Å and 8 La (4 at 3.89 and 4 at 3.98 Å)", "Rh": "4 As at 2.43 Å, 4 Rh at 2.82 Å and 4 La at 3.57 Å [RhAs₄ tetrahedron]", "As": "1 N at 1.87 Å, 4 Rh at 2.43 Å and 4 La at 3.23 Å", "N": "1 As at 1.87 Å and 5 La (1 at 2.38 and 4 at 2.83 Å)"}, "lowest_mixture_of_other_formulas": [{"formula": "LaRh2As2", "space_group": "P4/nmm", "share_of_atoms": 0.625, "formation_energy_eV_per_atom": -1.066, "structure_is_from": "the Materials Project"}, {"formula": "LaN2", "space_group": "C2/c", "share_of_atoms": 0.375, "formation_energy_eV_per_atom": -1.047, "structure_is_from": "OQMD"}], "energy_above_that_mixture_meV_per_atom": -21}, "notes_on_the_results": {"notes": ["Through its 5 N, La shares edges with 8 La, and corners with 4 La (La–N–La 168°). That count leaves out Rh and As.", "The magnetic order is undecided, since the lowest states are too close to rank with confidence. DFT often gives a metal weak moments that the real one lacks, so this one's may not be real."]}, "run_times": {"relaxation_and_ground_state": ["The learned potential PET-MAD, first guess at the structure, which DFT may not use (8 atoms): 11 s on 4 vCPUs (AMD EPYC).", "r²SCAN single point, 8 runs: from 9 s (8 atoms, 64 k-points, spin-polarised) to 27 s (8 atoms, 648 k-points, spin-polarised) on 4 vCPUs (AMD EPYC), summing to 2.1 min.", "r²SCAN single point, 2 runs (16 atoms, 128 k-points, spin-polarised, light settings): 11 s each on 16 vCPUs (AMD EPYC).", "r²SCAN relaxation, 2 runs (8 atoms, spin-polarised): 18 s (294 k-points, 6 steps) and 20 s (648 k-points, 4 steps) on 16 vCPUs (AMD EPYC).", "r²SCAN single point with band energies (8 atoms, 648 k-points, bands at 160 k-points, spin-polarised): 16 s on 16 vCPUs (AMD EPYC).", "Together these used 30 vCPU-minutes."]}}